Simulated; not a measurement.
{"formula": "YRu3Si7", "space_group": "R-3c", "property": "optical response and colour of a metal", "method": {"name": "r²SCAN", "program": "dft", "known_error": "In our tests on 21 metals, its reflectance near 633 nm missed the measured one by 4 percentage points in the median, but by 19 to 28 in copper, TiN and AuAl₂, and in an earlier test by 38 in VN."}, "notes": ["The spectrum is that of independent particles, without local fields or spin–orbit coupling. The free electrons' damping isn't calculated, but taken as 0.1 eV. The transitions between bands are smeared by 0.1 eV, and their lifetimes, which would smooth peaks and dips, are left out.", "A reflectance is a flat surface's at normal incidence, and the colour is that of its mirror reflection in daylight. They and ε are means over polarisations. The film is free-standing and has that mean ε, and the sunlight is AM1.5G. The sphere is far smaller than the wavelength, and a value for a range is a mean over photon energy. The dip is the lowest clear local minimum from 390 to 750 nm, and its place is only rough.", "The lowest plasmon is taken as the first energy at which ε₁ rises through zero with an ε₂ under 2, or under 5 if that zero is sharp. The strongest peak of energy loss can lie far higher. Over 8 eV ε₁ often grazes zero, so the plasmon can be many eV wide, and another zero could have counted. Its energy hasn't been tested against measurement."], "values": {"unscreened_plasma_energy_of_free_electrons_eV": 2.16, "polarisation_of_plasmon_and_onset": "none, as they are those of the mean ε", "lowest_plasmon_eV": 19.81, "interband_onset_eV": null, "reflectance_percent": {"450 nm": 47, "550 nm": 44, "633 nm": 42, "650 nm": 40}, "permittivity_at_633_nm": {"ε1": 14, "ε2": 12}, "dip_in_reflectance": {"wavelength_nm": 730, "reflectance_percent": 36}, "interband_ε2": {"0.5 eV": 75, "0.75 eV": 38, "1 eV": 26, "1.25 eV": 16, "1.5 eV": 12, "2 eV": 13, "3 eV": 17, "5 eV": 15}, "colour_CIELAB": {"L*": 72, "a*": -1, "b*": -2, "C*": 3}, "sunlight_absorbed_by_an_opaque_piece_percent": 52, "daylight_through_a_10_nm_film_percent": 27, "width_of_hyperbolic_range_eV": 0.0, "absorption_of_a_small_sphere_in_water_um2_per_um3": {"400 to 700 nm": 8.9, "700 to 1350 nm": 7.4}, "mean_interband_ε2_from_800_to_2500_nm": 30}, "structure": {"cell": {"a": 7.611, "c": 19.801}, "sites": [["Y", "6b", 0, 0, 0], ["Ru", "18e", 0.3289, 0, 0.25], ["Si", "6a", 0, 0, 0.25], ["Si", "36f", 0.0073, 0.1983, 0.1387]], "relaxed_in": "r²SCAN", "starting_structure": "a calculated one from the Alexandria database"}, "ground_state": {"method": "r²SCAN", "program": "dft", "energy_above_hull_meV_per_atom": 107, "magnetic_order": "none"}, "notes_on_the_results": {"notes": ["The mean ε₁ first rises through zero at 1.31 eV, but with an ε₂ of 15 that is too damped to count as a plasmon. The lowest zero that is sharp, or has little loss, is the plasmon at 19.81 eV.", "Up to 8 eV, the mean ε₂ of the transitions between bands has local peaks of 18 at 2.7 eV and 16 at 5.1 eV. It is already over 1 at 0.3 eV, the lowest energy that is looked at, so no onset is given. A clear window, in which it stays under 1 just above the plasmon, is looked for only where the plasmon lies under 5 eV.", "Between 0.5 and 5 eV, a small sphere of it in water absorbs with its most prominent peak at 1.36 eV, where its cross-section for each volume is 11 μm² per μm³ and ε is −0.27 + 9.1i for the polarisation that absorbs most. By 5 eV that cross-section has risen further, to 29. The sphere's plasmon needs ε₁ near −3.5 and a small ε₂.", "From 0.55 eV to 1.36 eV, ε₁ is negative for one polarisation and positive for another, and that is the widest of several such stretches. But to count as hyperbolic it has to be larger in size than ε₂ in both, and no such range is 0.05 eV wide. Within that stretch it comes nearest at 0.88 eV, where ε is −15 + 29i across c and 11 + 30i along c."]}, "run_times": {"this_property": ["r²SCAN single point with independent-particle optics (22 atoms, 6×6×6 k-mesh, 229 bands, k·p interpolation between the k-points): 64 s on 16 vCPUs (Intel Xeon)."]}}